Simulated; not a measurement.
{"formula": "LaMgAl", "space_group": "P-62m", "property": "electric field gradients and quadrupole couplings", "method": {"name": "r²SCAN", "program": "dft", "known_error": "In our tests on 74 crystals, 83 quadrupole couplings of various elements lay typically 10% from the measured ones, and within 25% four times in five, though small ones can be far off."}, "notes": ["The gradients are for atoms at rest. Vzz is the tensor's principal value of largest size. A coupling is the size of eQVzz/h, for the isotope's tabulated quadrupole moment Q (Stone, IAEA, INDC(NDS)-0833, 2021). A site's number counts its element's sites in the structure's order."], "caution": "Some of these results are doubtful; see the notes after them.", "structure": {"cell": {"a": 7.674, "c": 4.742}, "sites": [["La", "3f", 0.429, 0, 0], ["Mg", "3g", 0.7607, 0, 0.5], ["Al", "1a", 0, 0, 0], ["Al", "2d", "1/3", "2/3", 0.5]], "relaxed_in": "r²SCAN", "starting_structure": "a calculated one from the Open Quantum Materials Database"}, "values": {"sites": {"La": {"Vzz_1e21_V_per_m2": 10.0, "asymmetry": 0.69, "isotope": "139La", "quadrupole_coupling_size_MHz": 49.8, "highest_NQR_line_MHz": 10.1}, "Mg": {"Vzz_1e21_V_per_m2": -0.33, "asymmetry": 0.4, "isotope": "25Mg", "quadrupole_coupling_size_MHz": 1.57, "highest_NQR_line_MHz": 0.457}, "Al1": {"Vzz_1e21_V_per_m2": -0.13, "asymmetry": 0.0, "Vzz_axis": "along c", "isotope": "27Al", "quadrupole_coupling_size_MHz": 0.474, "highest_NQR_line_MHz": 0.142}, "Al2": {"Vzz_1e21_V_per_m2": -1.52, "asymmetry": 0.0, "Vzz_axis": "along c", "isotope": "27Al", "quadrupole_coupling_size_MHz": 5.37, "highest_NQR_line_MHz": 1.61}}}, "ground_state": {"method": "r²SCAN", "program": "dft", "energy_above_hull_meV_per_atom": 8, "magnetic_order": "none"}, "notes_on_the_results": {"notes": ["By Löwdin's projections, Al1's p orbital along the axis of Vzz holds 1.18 electrons, and the two across it 1.02 each on average; Al2's p orbital along the axis of Vzz holds 0.90 electrons, and the two across it 0.96 each on average. These counts move charge from anions to cations, so they compare only between sites with like neighbours, and to about 0.03 electron. In our tests an imbalance of under 0.2 electron followed the gradient poorly.", "At La and Mg, a coarser mesh of k-points may change the gradient by up to a quarter, or by 0.04 × 10²¹ V/m² where it is small.", "The remaining notes are on the crystal's structure and ground state.", "Learned potentials relaxed some other structures of this formula and put them higher, and DFT didn't calculate them, so one may still be lower."]}, "run_times": {"this_property": ["r²SCAN single point with electric field gradients (9 atoms, 2,057 k-points): 16 s on 16 vCPUs (Intel Xeon).", "r²SCAN single point with electric field gradients (9 atoms, 1,134 k-points): 63 s on 4 vCPUs (Intel Xeon).", "r²SCAN single point (9 atoms, 539 k-points): 37 s on 4 vCPUs (Intel Xeon).", "Together these used 11 vCPU-minutes."]}}